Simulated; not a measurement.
{"formula": "LaMnN3", "space_group": "C2/m", "property": "electric field gradients and quadrupole couplings", "method": {"name": "r²SCAN", "program": "dft", "known_error": "In our tests on 74 crystals, none a known magnet or with a U, 83 quadrupole couplings lay typically 10% from the measured ones, but small ones can be far off, and in four salts with nearly degenerate d orbitals Fe's Mössbauer splittings were mostly 1.6 to 3 times too large."}, "notes": ["The gradients are for atoms at rest. Vzz is the tensor's principal value of largest size. A coupling is the size of eQVzz/h, for the isotope's tabulated quadrupole moment Q (Stone, IAEA, INDC(NDS)-0833, 2021). A site's number counts its element's sites in the structure's order.", "The gradients are those of the magnetic state, whose order, uneven filling of the orbitals or slight distortion can give a site a gradient or an asymmetry that the structure's symmetry forbids. Where it makes a site's atoms differ, the largest is given. An NQR line leaves out the hyperfine field of that order, which would split it.", "The remaining notes are on the crystal's structure and ground state.", "r²SCAN can choose the wrong magnetic order, or give one to a crystal that really has none."], "caution": "The crystal's structure or ground state is in some doubt; see the notes after the results.", "values": {"sites": {"La": {"Vzz_1e21_V_per_m2": 13.7, "asymmetry": 0.08, "isotope": "139La", "quadrupole_coupling_size_MHz": 68.2, "highest_NQR_line_MHz": 14.6}, "Mn": {"Vzz_1e21_V_per_m2": -1.24, "asymmetry": 0.17, "Vzz_axis": "at 82° to its shortest bond (to N)", "isotope": "55Mn", "quadrupole_coupling_size_MHz": 9.87, "highest_NQR_line_MHz": 2.94}, "N1": {"Vzz_1e21_V_per_m2": -1.59, "asymmetry": 0.26, "isotope": "14N", "quadrupole_coupling_size_MHz": 0.787, "highest_NQR_line_MHz": 0.641}, "N2": {"Vzz_1e21_V_per_m2": -1.79, "asymmetry": 0.62, "isotope": "14N", "quadrupole_coupling_size_MHz": 0.883, "highest_NQR_line_MHz": 0.8}}}, "structure": {"cell": {"a": 11.066, "b": 4.191, "c": 7.062, "beta": 120.02}, "sites": [["La", "4i", 0.2257, 0, 0.2573], ["Mn", "4i", 0.0419, 0, 0.6941], ["N", "4i", 0.1511, 0, 0.5449], ["N", "8j", 0.0845, 0.3508, 0.8814]], "relaxed_in": "r²SCAN", "starting_structure": "a calculated one from the Materials Project"}, "ground_state": {"method": "r²SCAN", "program": "dft", "energy_above_hull_meV_per_atom": 84, "magnetic_order": "antiferromagnetic"}, "notes_on_the_results": {"notes": ["By Löwdin's projections, Mn's d orbitals hold 5.55 electrons, and dxy + dx²−y² − (dxz + dyz)/2 − dz² is −0.05, with z along the axis of Vzz. These counts move charge from anions to cations, so they compare only between sites with like neighbours, and to about 0.03 electron. A positive imbalance makes Vzz more positive, but uneven p orbitals, which aren't counted, often outweigh it.", "The remaining notes are on the crystal's structure and ground state.", "Without a U, the gap in r²SCAN of a compound with moments on an open d shell can be several times too narrow."]}, "run_times": {"this_property": ["r²SCAN single point with electric field gradients (10 atoms, 288 k-points, spin-polarised): 36 s on 16 vCPUs (Intel Xeon).", "r²SCAN single point (10 atoms, 288 k-points, spin-polarised): 38 s on 16 vCPUs (Intel Xeon).", "Together these used 20 vCPU-minutes."]}}